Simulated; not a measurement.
{"formula": "SrCu2In3", "space_group": "Cmcm", "property": "orbital make-up of the electronic states", "method": {"name": "r²SCAN, with Löwdin's projections of the states", "program": "our DFT code", "known_error": "In our tests on 61 crystals, our DFT code and VASP agreed within 0.05 eV on a centre and 1 point on a share nine times in ten, but another choice of orbitals often changes a share by 10 to 60% of itself, and typically moves a centre by 0.1 eV, or by 0.3 for an early metal's d and 0.7 for a metal's p."}, "notes": ["Our DFT code projects the states on free atoms' orbitals, made orthogonal by Löwdin's method, and our own script averages over energy, so counts and shares are approximate.", "A shell's centre is the mean energy of the middle 80% of its filled states, over all its element's atoms, and its marks are the means around their 10% and 90% points. Its count includes its share of the bonds, so a formally empty shell has one too.", "Energies are from the Fermi level, and states are counted down to −12 eV, or −17 for In 5s and In 5p. A shell may have gaps between its marks, so its centre is a mean and needn't be a level. Weight in a distant band can pull a mark far out, and the centre too.", "Densities of states are of both spins, and are converged to about 5%, except beside narrow peaks and in dips. Those at the Fermi level are averaged over about 0.1 eV, so beside a steep edge they take in its tail.", "The rest of the states lies in shells that aren't named, such as most elements' outer s, or in no orbital, as between the atoms. Most metals' empty p shells aren't projected on, so their neighbours' counts and shares take in part of that weight.", "The empty d shell of Sr is projected on for the shares, and not for the counts.", "The d shell of Sr is wide enough to take in part of the neighbours' states, so its weight at the Fermi level can be too high.", "These states are calculated without spin–orbit coupling, which would split In 5p."], "values": {"filled_shells": {"Cu 3d": {"electrons_per_atom": 9.8, "centre_eV": -3.26, "lower_mark_eV": -4.0, "upper_mark_eV": -2.5}, "In 5s": {"electrons_per_atom": 1.2, "centre_eV": -6.08, "lower_mark_eV": -8.8, "upper_mark_eV": -2.0}, "In 5p": {"electrons_per_atom": 2.6, "centre_eV": -2.96, "lower_mark_eV": -7.0, "upper_mark_eV": -0.6}}, "states_at_the_fermi_level_per_eV_per_atom": 0.21, "mean_states_per_eV_per_atom_in_ranges_from_the_fermi_level": {"−1.5 to 0 eV": 0.4, "−0.3 to 0 eV": 0.23, "0 to 0.3 eV": 0.21, "0 to 1.5 eV": 0.34}, "shares_at_the_fermi_level_percent": {"In 5p": 53, "Sr 4d": 25, "Cu 3d": 10, "In 5s": 5, "the rest": 8}, "states_at_the_fermi_level_per_eV_per_atom_of_its_element": {"Sr 4d": 0.31, "Cu 3d": 0.06, "In 5s": 0.019, "In 5p": 0.22}}, "structure": {"cell": {"a": 11.191, "b": 8.76, "c": 5.469}, "sites": [["Sr", "4c", 0, 0.1655, 0.25], ["Cu", "8e", 0.2943, 0, 0], ["In", "4c", 0, 0.5642, 0.25], ["In", "8g", 0.1914, 0.7825, 0.25]], "relaxed_in": "r²SCAN", "starting_structure": "a calculated one from the Alexandria database"}, "ground_state": {"method": "r²SCAN", "program": "our DFT code", "energy_above_hull_meV_per_atom": 79, "magnetic_order": "none"}, "notes_on_the_results": {"notes": ["Within 1.5 eV of the Fermi level the density of states, per eV and atom and averaged over about 0.1 eV, is highest (0.58) at the lower end of that range. Within 1.5 eV of the Fermi level it is lowest (0.19) at −0.05 eV."]}, "run_times": {"this_property": ["Our DFT code, r²SCAN single point with density of states, 2 runs (12 atoms, 175 k-points, 1,200-point k-mesh for the density of states): 23 to 32 s each on 16 vCPUs (AMD EPYC).", "Of these, the runs added for the analysis of the shells (methods run: r²SCAN) used 6.1 vCPU-minutes.", "Of these, the runs added for the analysis of the Fermi level (methods run: r²SCAN) used 8.5 vCPU-minutes.", "A calculation may also rest on runs that weren't added for it."]}}